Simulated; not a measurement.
{"formula": "AgMn2Te4", "space_group": "Fd-3m", "property": "magnetocrystalline anisotropy and orbital moments", "method": {"name": "r²SCAN with spin–orbit coupling, by second variation with a local stand-in for r²SCAN's exchange–correlation kernel in the spins' response", "program": "dft", "known_error": "We haven't tested its orbital moments against measurements."}, "notes": ["Orbital moments are means over a site's atoms, within atomic spheres, in second variation, and positive where parallel to the atom's spin.", "The finest k-mesh has 125 points, with 207 empty bands and a smearing of 0.1 eV.", "The remaining notes are on the crystal's structure and ground state.", "r²SCAN+rVV10 can give a metal moments that are too large, or that the real one lacks, and can choose the wrong order."], "structure": {"origin_choice": 2, "cell": {"a": 11.519}, "sites": [["Ag", "8a", 0.125, 0.125, 0.125], ["Mn", "16d", 0.5, 0.5, 0.5], ["Te", "32e", 0.2609, 0.2609, 0.2609]], "relaxed_in": "r²SCAN+rVV10", "starting_structure": "a calculated one, made by putting other elements into a structure from the Materials Project or the Crystallography Open Database and relaxing it with the learned potential PET-OMat"}, "values": {"anisotropy_constant_MJ_per_m3": null, "spin_magnetisation_T": 0.43, "orbital_moments_μB": {"spins along a": {"Mn": 0.041, "Te": 0.021}}}, "ground_state": {"method": "r²SCAN+rVV10", "program": "dft", "energy_above_hull_meV_per_atom": 15, "magnetic_order": "ferromagnetic"}, "notes_on_the_results": {"notes": ["Spin–orbit coupling is added to the collinear state by second variation. In r²SCAN the spin moments within atomic spheres are Ag −0.06, Mn 3.92, Te −0.17 μB.", "The crystal and its order are cubic, so to second order in the coupling no direction is favoured. The fourth-order constant that is left isn't calculated. In a metal it is usually some hundredths of a MJ/m³, but can be much more where an atom has a large orbital moment."]}, "run_times": {"this_property": ["r²SCAN single point with force-theorem magnetic anisotropy (14 atoms, 5×5×5 k-mesh, spin-polarised): 39 s on 16 vCPUs (AMD EPYC)."]}}